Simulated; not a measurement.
{"material": "amorphous SiO₂/largely crystalline HfO₂ with an oxide layer of 75% Ti and 25% Ga", "family": "dipole layers between amorphous silica and largely crystalline hafnia", "design": {"dopant": "Ga", "codopant": "Ti", "share": 75}, "added_cations_1e14_per_cm2": {"Ga": 1.81, "Ti": 5.44}, "method": "Learned potentials made this structure. NEP89 quenched the two films, and PET-MAD relaxed them, and then, with every mass set to 25 u, melted the middle of the stack at 5000 K, held it at 3200 K for 4.5 ps, cooled it to 1400 K in 9 ps and then to 100 K, and relaxed it. r²SCAN at 500 eV (PAW, Γ point, dipole correction) then relaxed it for up to 12 steps, towards 0.12 eV/Å. Atoms tagged 0 stayed where the potentials put them, and those tagged 2 moved as one body. The undoped stacks' and crystalline oxides' values were calculated beforehand in the DFT code, with the same PAW files. A threshold shift is the vacuum step of a blank, which is the same stack with a layer of HfO₂, less this stack's.", "check_against_measurements": "This method missed its check: for six elements, differences between mean shifts were 0.32 V off, where 0.25 was allowed and predicting no change gives 0.44. That supports a large change's direction, and not its size. The other quantities are unchecked. No measured shift was compared for Ga. Measured with Ti alone, in other stacks: about +0.25 V for 1 nm of its oxide (Maeng et al., Applied Physics Letters 96, 082905, 2010).", "limits": "There is no silicon channel, gate metal or fixed charge, and the layer was put at the interface by hand. The potentials have no explicit long-range electrostatics. PET-MAD's energies favour large dipoles more than r²SCAN's do, so it probably exaggerates differences between layers. The slab's free faces can set its gap. The melt's height is fixed by an assumed volume for each oxide, which the added thickness mostly repeats.", "note": "This is one small glass. Its step scatters from glass to glass by 0.6 to 1.2 V, depending on the layer, so only the mean of many is a prediction. A state's shares are as the DFT code divides it among the atoms, and another division would give other shares.", "zero_of_the_shifts": "The blank only adds HfO₂ to HfO₂, which should shift nothing, yet its vacuum step lies 0.26 ± 0.05 V from that of the stack with no layer, for an unknown cause. So the zero of these shifts is unsure by about that much, and those from the blank were mostly more negative than the measured ones.", "threshold_shift_of_all_cells_V": {"mean": 0.003, "standard_error": 0.065, "cells": 126, "mean_from_the_stack_with_no_layer": 0.259}, "r2SCAN": {"vacuum_step_hafnia_less_silica_eV": -0.283, "slab_gap_eV": 2.744, "highest_filled_state_shares": {"Si": 0.0, "O": 0.95, "Hf": 0.05, "Ti": 0.0, "Ga": 0.0}, "lowest_empty_state_shares": {"Si": 0.02, "O": 0.21, "Hf": 0.0, "Ti": 0.77, "Ga": 0.0}, "threshold_shift_V": -1.582, "largest_force_left_eV_per_angstrom": 0.097, "dopants": {"Ga": {"effective_coordination_number": 4.05, "oxygen_bond_angstrom": 1.859, "share_of_its_oxygens_on_Si": 0.12, "share_of_its_oxygens_on_Hf": 0.5}, "Ti": {"effective_coordination_number": 3.87, "oxygen_bond_angstrom": 1.827, "share_of_its_oxygens_on_Si": 0.5, "share_of_its_oxygens_on_Hf": 0.11}}, "Si_O_Si_bridges": 41, "oxygens_on_one_Si": 14, "O_O_bonds": 0}, "structure_from_the_learned_potentials": {"cell_angstrom": [10.5, 10.5, 29.0], "elements": "Si O O O O Si O Si O O O O O O O O Si O O O O Si Si O Si Si Si Si O O O O O O O O O Si O O O Si Si O O O Si O Si Si Si Si O O Si O O O O O O O Si Si O O Si Si O Si O O O O O O O Hf O O O O O O Hf Hf Hf Hf Hf Hf Hf O O Hf Hf Hf Hf Hf Hf Hf Hf Hf Hf O O O O O Hf O O O Hf O O Hf O O O O O O O O O O O O O Hf O O Hf O O O O O Hf O O O O O O Ti O O O O Ti Ti O Ga Ti O O O Ti O O Ga O Ti O O O", "tags": "00000110011001011111111110001000100000011011111001110100100101001111111022111212111212111222212111111221221221112122111222122212221122221112211211111111111111111111111", "positions_angstrom": [[9.438, 1.567, 7.398], [3.667, 6.087, 7.557], [10.252, 8.343, 5.777], [7.912, 2.169, 7.55], [0.241, 3.894, 8.679], [1.107, 4.773, 12.404], [7.692, 9.356, 12.453], [0.986, 3.529, 7.305], [6.335, 0.138, 7.312], [7.132, 5.833, 11.375], [3.656, 1.713, 10.65], [3.45, 8.221, 9.08], [4.907, 9.695, 5.42], [8.836, 2.5, 11.035], [9.073, 8.654, 8.276], [1.062, 3.457, 13.299], [7.17, 3.494, 16.455], [5.775, 0.162, 11.099], [10.493, 4.857, 11.178], [10.288, 9.221, 12.991], [1.506, 6.142, 9.519], [6.313, 6.876, 10.527], [6.144, 9.497, 12.111], [0.984, 1.631, 11.086], [0.124, 5.259, 9.604], [6.342, 1.71, 7.667], [2.511, 9.424, 8.49], [1.383, 8.343, 5.98], [0.518, 8.186, 15.418], [2.467, 2.821, 7.428], [5.47, 8.047, 7.36], [5.261, 2.635, 6.851], [5.285, 5.863, 13.173], [9.355, 0.16, 6.617], [1.267, 4.969, 6.631], [10.402, 2.577, 6.542], [9.43, 6.233, 9.017], [3.481, 10.419, 5.832], [10.253, 1.352, 8.791], [2.027, 10.251, 9.746], [4.998, 6.291, 9.672], [2.72, 5.62, 6.31], [6.89, 5.53, 12.982], [7.618, 4.077, 13.028], [5.828, 1.874, 9.159], [5.698, 8.052, 11.424], [7.604, 2.703, 12.14], [7.583, 8.795, 6.032], [6.082, 9.27, 6.497], [5.271, 1.635, 10.632], [2.374, 0.731, 11.03], [8.799, 7.619, 9.425], [2.229, 6.995, 5.547], [9.382, 0.018, 10.829], [9.071, 9.065, 6.688], [2.196, 9.582, 5.262], [3.375, 1.827, 13.987], [1.453, 8.596, 7.586], [3.56, 4.339, 5.644], [7.182, 7.497, 9.36], [3.37, 10.364, 7.472], [9.293, 7.977, 10.9], [4.518, 7.212, 8.369], [3.714, 2.834, 6.331], [7.646, 1.513, 13.237], [7.025, 4.875, 15.68], [9.201, 9.292, 11.844], [7.252, 6.5, 15.593], [1.038, 6.052, 13.351], [9.992, 1.455, 10.438], [6.102, 2.721, 11.496], [3.457, 1.497, 5.401], [0.202, 9.791, 21.712], [3.706, 2.017, 21.92], [10.337, 1.307, 14.098], [8.904, 10.168, 15.398], [5.374, 0.68, 19.573], [7.205, 0.545, 23.301], [5.482, 3.911, 19.982], [7.201, 9.791, 21.714], [1.937, 5.879, 19.897], [7.686, 3.834, 17.97], [1.932, 3.273, 20.096], [5.453, 6.952, 23.732], [7.3, 4.837, 19.66], [3.704, 0.543, 23.299], [9.046, 2.114, 18.406], [7.121, 10.153, 19.572], [2.048, 7.308, 18.42], [1.953, 8.382, 22.196], [8.954, 3.135, 22.216], [8.952, 4.509, 23.685], [1.955, 1.695, 23.736], [9.159, 7.264, 18.315], [5.454, 8.382, 22.196], [0.173, 10.002, 19.571], [1.902, 2.024, 18.33], [5.44, 0.818, 17.21], [5.406, 7.674, 17.949], [3.613, 4.634, 19.59], [3.692, 10.018, 19.58], [7.203, 5.801, 23.311], [3.703, 5.802, 23.31], [5.426, 8.622, 20.042], [8.953, 6.951, 23.731], [5.452, 9.756, 23.663], [5.114, 9.328, 13.342], [1.951, 4.509, 23.685], [5.454, 3.134, 22.217], [3.556, 8.72, 17.98], [6.396, 9.428, 17.766], [0.175, 0.916, 17.983], [0.203, 5.801, 23.309], [4.015, 6.292, 18.581], [3.701, 4.542, 21.731], [0.204, 0.545, 23.299], [8.992, 0.685, 19.888], [5.862, 7.188, 16.043], [1.829, 0.104, 14.952], [0.202, 4.543, 21.73], [5.453, 4.51, 23.685], [7.204, 4.544, 21.73], [1.994, 8.57, 20.076], [0.204, 2.02, 21.921], [8.956, 9.754, 23.664], [1.952, 6.951, 23.73], [2.198, 6.082, 16.327], [3.704, 7.265, 21.914], [0.202, 7.265, 21.913], [8.954, 8.38, 22.196], [9.084, 5.919, 19.868], [8.973, 3.378, 20.076], [1.955, 3.134, 22.216], [8.954, 1.694, 23.738], [7.203, 7.264, 21.913], [7.205, 2.019, 21.922], [0.249, 3.498, 18.062], [7.388, 1.116, 18.032], [0.239, 4.758, 19.667], [5.456, 1.694, 23.738], [1.954, 9.756, 23.664], [0.295, 8.544, 18.178], [8.806, 8.666, 19.851], [3.699, 9.79, 21.711], [2.98, 3.796, 17.893], [4.373, 7.517, 13.166], [2.552, 4.738, 11.54], [7.592, 6.606, 13.975], [3.201, 7.889, 14.39], [3.542, 0.975, 17.902], [3.542, 0.043, 14.187], [0.111, 9.726, 14.719], [6.945, 6.547, 18.695], [1.652, 6.935, 14.796], [8.694, 1.298, 14.723], [0.307, 6.044, 18.018], [3.178, 7.324, 11.769], [8.481, 7.02, 16.478], [1.602, 2.092, 14.399], [2.763, 10.393, 12.322], [1.922, 0.601, 19.826], [1.55, 4.482, 16.847], [8.514, 2.601, 16.048], [3.0, 6.104, 10.536], [1.552, 2.818, 16.029], [4.742, 0.046, 15.551], [5.856, 2.599, 16.394]]}, "structure_after_r2SCAN": {"cell_angstrom": [10.5, 10.5, 29.0], "elements": "Si O O O O Si O Si O O O O O O O O Si O O O O Si Si O Si Si Si Si O O O O O O O O O Si O O O Si Si O O O Si O Si Si Si Si O O Si O O O O O O O Si Si O O Si Si O Si O O O O O O O Hf O O O O O O Hf Hf Hf Hf Hf Hf Hf O O Hf Hf Hf Hf Hf Hf Hf Hf Hf Hf O O O O O Hf O O O Hf O O Hf O O O O O O O O O O O O O Hf O O Hf O O O O O Hf O O O O O O Ti O O O O Ti Ti O Ga Ti O O O Ti O O Ga O Ti O O O", "tags": "00000110011001011111111110001000100000011011111001110100100101001111111022111212111212111222212111111221221221112122111222122212221122221112211211111111111111111111111", "positions_angstrom": [[9.438, 1.567, 7.398], [3.667, 6.087, 7.557], [10.252, 8.343, 5.777], [7.912, 2.169, 7.55], [0.241, 3.894, 8.679], [0.994, 4.756, 12.446], [7.588, 9.317, 12.451], [0.986, 3.529, 7.305], [6.335, 0.138, 7.312], [7.112, 5.908, 11.458], [3.597, 1.731, 10.614], [3.45, 8.221, 9.08], [4.907, 9.695, 5.42], [8.773, 2.498, 11.042], [9.073, 8.654, 8.276], [0.932, 3.398, 13.278], [6.768, 3.325, 16.614], [5.663, 0.175, 11.184], [10.434, 4.848, 11.174], [10.19, 9.267, 12.99], [1.518, 6.117, 9.547], [6.278, 6.896, 10.556], [6.022, 9.471, 12.16], [0.917, 1.608, 11.089], [0.12, 5.258, 9.613], [6.342, 1.71, 7.667], [2.511, 9.424, 8.49], [1.383, 8.343, 5.98], [0.352, 8.162, 15.451], [2.467, 2.821, 7.428], [5.47, 8.047, 7.36], [5.261, 2.635, 6.851], [5.119, 5.802, 13.061], [9.355, 0.16, 6.617], [1.267, 4.969, 6.631], [10.402, 2.577, 6.542], [9.43, 6.233, 9.017], [3.481, 10.419, 5.832], [10.253, 1.352, 8.791], [2.012, 10.242, 9.748], [4.973, 6.29, 9.689], [2.72, 5.62, 6.31], [6.741, 5.496, 13.017], [7.51, 4.063, 13.039], [5.809, 1.81, 9.159], [5.599, 8.076, 11.39], [7.525, 2.694, 12.14], [7.583, 8.795, 6.032], [6.082, 9.27, 6.497], [5.212, 1.628, 10.629], [2.326, 0.745, 11.024], [8.782, 7.614, 9.426], [2.229, 6.995, 5.547], [9.275, 0.026, 10.816], [9.071, 9.065, 6.688], [2.196, 9.582, 5.262], [3.21, 1.885, 14.142], [1.453, 8.596, 7.586], [3.56, 4.339, 5.644], [7.166, 7.478, 9.376], [3.37, 10.364, 7.472], [9.259, 7.992, 10.9], [4.518, 7.212, 8.369], [3.714, 2.834, 6.331], [7.51, 1.486, 13.216], [6.695, 4.679, 15.773], [9.098, 9.303, 11.842], [6.899, 6.309, 15.757], [0.836, 6.001, 13.426], [9.929, 1.448, 10.439], [6.036, 2.745, 11.46], [3.457, 1.497, 5.401], [-0.252, 9.612, 21.9], [3.252, 1.838, 22.108], [10.1, 1.347, 14.232], [8.686, 10.069, 15.362], [4.928, 0.508, 19.771], [6.751, 0.366, 23.488], [5.037, 3.745, 20.155], [6.746, 9.612, 21.901], [1.492, 5.71, 20.097], [7.272, 3.676, 18.129], [1.481, 3.099, 20.285], [4.998, 6.773, 23.919], [6.861, 4.647, 19.844], [3.25, 0.364, 23.487], [8.612, 1.931, 18.587], [6.679, 9.979, 19.765], [1.618, 7.136, 18.616], [1.499, 8.203, 22.384], [8.5, 2.956, 22.404], [8.497, 4.33, 23.873], [1.5, 1.516, 23.924], [8.727, 7.075, 18.521], [4.999, 8.203, 22.384], [-0.263, 9.821, 19.753], [1.47, 1.843, 18.533], [5.026, 0.679, 17.403], [4.985, 7.489, 18.118], [3.168, 4.475, 19.782], [3.26, 9.835, 19.769], [6.748, 5.622, 23.498], [3.248, 5.623, 23.498], [4.978, 8.444, 20.218], [8.498, 6.772, 23.919], [4.998, 9.577, 23.851], [4.993, 9.274, 13.398], [1.497, 4.33, 23.873], [5.0, 2.954, 22.405], [3.124, 8.546, 18.161], [5.944, 9.263, 17.945], [-0.246, 0.737, 18.159], [-0.252, 5.622, 23.497], [3.582, 6.122, 18.765], [3.247, 4.362, 21.919], [-0.25, 0.366, 23.487], [8.563, 0.509, 20.064], [5.507, 6.978, 16.222], [1.641, 0.09, 14.91], [-0.252, 4.364, 21.917], [4.999, 4.331, 23.872], [6.749, 4.364, 21.918], [1.546, 8.405, 20.257], [-0.251, 1.841, 22.108], [8.502, 9.575, 23.852], [1.498, 6.772, 23.917], [1.768, 5.962, 16.509], [3.249, 7.086, 22.102], [-0.252, 7.086, 22.1], [8.499, 8.201, 22.384], [8.652, 5.73, 20.055], [8.526, 3.196, 20.252], [1.501, 2.955, 22.404], [8.5, 1.515, 23.926], [6.749, 7.085, 22.101], [6.751, 1.84, 22.11], [-0.182, 3.309, 18.223], [6.938, 0.959, 18.239], [-0.196, 4.566, 19.857], [5.002, 1.515, 23.926], [1.5, 9.577, 23.852], [-0.147, 8.362, 18.357], [8.36, 8.49, 20.035], [3.244, 9.611, 21.899], [2.512, 3.643, 18.087], [4.231, 7.471, 13.242], [2.477, 4.774, 11.656], [7.299, 6.505, 14.156], [3.064, 7.603, 14.488], [3.108, 0.806, 18.061], [3.386, 0.117, 14.228], [-0.069, 9.69, 14.747], [6.511, 6.369, 18.89], [1.434, 6.808, 14.927], [8.443, 1.233, 14.788], [-0.112, 5.848, 18.203], [3.059, 7.396, 11.795], [8.116, 6.821, 16.663], [1.383, 2.094, 14.481], [2.726, 10.451, 12.339], [1.489, 0.432, 20.01], [1.099, 4.363, 17.043], [8.085, 2.395, 16.204], [2.977, 6.109, 10.629], [1.174, 2.779, 16.095], [4.465, -0.059, 15.661], [5.428, 2.467, 16.585]]}, "run_times": ["melt and quench of 2 cells with the learned potential PET-MAD, 64 runs (167 atoms): 2,525 to 5,817 s each on 4 vCPUs (AMD EPYC, Intel Xeon).", "r²SCAN relaxation, 128 runs (167 atoms): 104 to 1,191 s each on 16 vCPUs (AMD EPYC, Intel Xeon).", "HSE06 single point, 4 runs (167 atoms): 773 to 1,158 s each on 16 vCPUs (Intel Xeon)."]}